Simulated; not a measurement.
{"step": "SiHCl3* → SiHCl2* + Cl*", "covered_by": "Si*, 12 in the cell, or 8.9 a nm²", "face": "Mo₃Si(110)", "about": "Part of a network of reactions for the thermal atomic layer deposition of Mo3Si on itself. The slab was cut from the crystal at rev-vdW-DF2's lattice (a = 4.891 Å), and is 6.7 Å thick, with its lowest 44% of atoms held and Si outermost. In rev-vdW-DF2 it had the lowest surface energy of 15 endings of 5 low-index faces that aren't polar, each in its smallest cell, at chemical potentials midway between those of the film's equilibria with its two neighbouring solids. In rev-vdW-DF2's tests of this slab with Cl, CO and an adatom, a finer k-mesh than the energies' moved an energy of adsorption by up to 0.008 eV (0.5%), a wider cell (where the site was the same) by 0.005 eV (0.3%), and more held layers by 0.05 eV (3.1%), where the percentages are of those energies' mean size.", "method": "Plane-wave PAW DFT in our DFT code. rev-vdW-DF2 made the structures and vibrations, from starts that learned potentials proposed, and r²SCAN+rVV10, optB88-vdW and RPBE are single points on those structures. optB88-vdW is close kin to rev-vdW-DF2, so their agreement shows little. RPBE has no dispersion, so it binds large fragments too weakly, to the slab and to each other. A star marks what is adsorbed. Energies are electronic, with no zero-point energy unless they say so. PET-MAD ran with D3 dispersion. The slab is Mo48Si24, with its lowest 32 atoms held, in a cell of 1.35 nm² by 25 Å, with a dipole correction. Its k-mesh is 2×2 shifted for structures and 3×3 shifted for energies, which are extrapolated from a Gaussian smearing of 0.2 eV. Each energy had a search for lower electronic states. rev-vdW-DF2's also tested for a magnet, and the other methods have spin only where it found one. In a bond or a structure the slab's atoms are marked (s) and the layer's (l), and z is from the slab's highest atom under the layer alone. Atoms count as bonded within 1.22 times the sum of their covalent radii plus 0.1 Å, and hollows of different stacking aren't told apart. Wavenumbers are with the slab held still, so by the reduced mass the stretch of a bond to one of its atoms is too low, by up to about half where that atom is much the lighter. The layer is held still too, so the stretch of a heavy atom's bond to one of its light atoms can be several times too low. The layer serves as the surface. Its atoms stay near their places in the lowest arrangement found in which all touch the slab, and none of the slab's moves by over about 1.8 Å. Each energy is taken against that layer alone. Whatever the equation names is added to the whole layer. Whether such a layer would form, or last at a process's temperature, isn't tested here. Each reactant and product is at its lowest found, in a cell of its own with the whole layer. But SiHCl3* was sought by landing the free molecule, so a lower form may lie behind a barrier. A path may pass through such a form, and the values still count from the given one.", "the_layer_alone_in_rev-vdW-DF2": {"copies_by_their_bonds": {"Si to 3 Mo and 2 Si": 6, "Si to 2 Mo and 2 Si": 4, "Si to 3 Mo and 1 Si": 2}, "contacts_of_bonding_length_between_copies": {"Si–Si": 9}}, "search": "The learned potential PET-MAD began 18 scans and 40 guesses with the bonds half made, and refined the lowest. DFT tried 3 of its lowest paths, and a lower one may exist. Moves between sites are taken to be faster than the step.", "known_errors": ["Against 15 barriers of small molecules on Ru, Rh, Ir and NiAl, derived from measurements (three are those of functionals that match molecular beams, one of them RPBE), the mean absolute error was 0.41 eV (46% of the mean size) in rev-vdW-DF2, 0.50 (55%) in r²SCAN+rVV10, 0.35 (39%) in optB88-vdW and 0.16 (18%) in RPBE. On average rev-vdW-DF2 put the 7 from the gas 0.56 eV (77%) too low, the 5 splittings on the surface 0.29 eV (31%) too low and the 3 recombinations 0.28 eV (22%) too high. In rev-vdW-DF2, 29 differences between them of over 0.2 eV (0.87 on average) were 58% off, and 86% had the right sign. So rev-vdW-DF2 missed our pass mark (0.2 eV and 25%, with differences under 50% off and 85% right in sign). RPBE met it. Trends between faces are barely tested. No measured case had a halogen, a precursor or a large ligand, or was on Mo or a silicide.", "That check is of clean faces. Among spectators only two values were checked, water's binding among O on Ru and CO's barrier to burning among O on Rh (with 0.44 of a layer, against the measured 0.5), and the mean absolute error was 0.18 eV (20% of the mean size) in rev-vdW-DF2, 0.33 (37%) in r²SCAN+rVV10, 0.18 (21%) in optB88-vdW and 0.27 (30%) in RPBE. These are too few for a pass.", "A lower arrangement may exist. A fragment that is no step's reactant has seldom had such a start.", "Of 161 random states and tops on covered faces, a search twice as long from another seed found one lower by over 0.1 eV for 29 (18%), by 1.12 eV at most, and only a higher one for 25. It found one for 1 of the 2 that had none.", "In 14 random cases with no spin in the narrower cells, VASP's r²SCAN+rVV10 gave the saddles' heights over their two ends within 0.008 eV of this program's on average (1.0% of their mean size), and 0.04 eV at worst."], "outcome": "The top is a saddle that was converged on DFT's forces, with a negative curvature along its mode. DFT relaxations from its two sides gave the structures before and after it. Those could stop at 0.05 eV/Å, so either may be a shelf and no true minimum.", "top_above_the_reactants_eV": {"covered": {"rev-vdW-DF2": 0.69, "r²SCAN+rVV10": 0.77, "optB88-vdW": 0.75, "RPBE": 0.88, "range": "0.19 eV, 25% of their mean size (0.08 eV without RPBE)"}, "clean": {"rev-vdW-DF2": 0.01, "r²SCAN+rVV10": 0.0, "optB88-vdW": 0.02, "RPBE": 0.08}}, "top_above_the_free_molecule_eV": {"covered": {"rev-vdW-DF2": 0.22, "r²SCAN+rVV10": 0.3, "optB88-vdW": 0.15, "RPBE": 1.12, "range": "0.97 eV, 217% of their mean size (0.15 eV without RPBE)", "signs": "agree"}, "clean": {"rev-vdW-DF2": -0.48, "r²SCAN+rVV10": -0.51, "optB88-vdW": -0.54, "RPBE": 0.29}}, "top_above_the_products_eV": {"covered": {"rev-vdW-DF2": 1.52, "r²SCAN+rVV10": 1.82, "optB88-vdW": 1.53, "RPBE": 1.69, "range": "0.30 eV, 18% of their mean size (0.30 eV without RPBE)"}, "clean": {"rev-vdW-DF2": 1.02, "r²SCAN+rVV10": 0.93, "optB88-vdW": 0.92, "RPBE": 0.84}}, "reaction_energy_eV": {"covered": {"rev-vdW-DF2": -0.83, "r²SCAN+rVV10": -1.04, "optB88-vdW": -0.78, "RPBE": -0.82, "range": "0.26 eV, 30% of their mean size (0.26 eV without RPBE)", "signs": "agree"}, "clean": {"rev-vdW-DF2": -1.01, "r²SCAN+rVV10": -0.93, "optB88-vdW": -0.89, "RPBE": -0.76}}, "rise_of_the_top_from_the_clean_face_eV": {"rev-vdW-DF2": 0.7, "r²SCAN+rVV10": 0.81, "optB88-vdW": 0.69, "RPBE": 0.83, "range": "0.14 eV, 18% of their mean size (0.12 eV without RPBE)", "signs": "agree"}, "rates": {"about": "By transition-state theory, at kT/h over the highest in free energy of the top and the two sides, with no tunnelling, diffusion or count of equivalent paths. Where two fragments meet, a constant is per site, and is to be multiplied by both coverages. The adsorbate's atoms vibrate harmonically on a rigid slab, with imaginary modes and those under 50 cm⁻¹ raised to that, which understates the entropy of what is loosely bound. They leave out the layer's own vibrations and the entropy of its arrangements.", "°C": [200, 300, 400], "forward": {"rev-vdW-DF2_zero_point_change_to_the_top_eV": -0.04, "rev-vdW-DF2_prefactor_over_the_top_at_300_°C_per_s": "6.6e+11", "log10_rate_constant_per_s": {"rev-vdW-DF2": [4.8, 6.1, 6.9], "r²SCAN+rVV10": [4.0, 5.3, 6.3], "optB88-vdW": [4.2, 5.6, 6.5], "RPBE": [2.9, 4.4, 5.6], "range": [1.9, 1.7, 1.3], "range_without_RPBE": [0.8, 0.8, 0.6]}}, "backward": {"rev-vdW-DF2_zero_point_change_to_the_top_eV": -0.02, "rev-vdW-DF2_prefactor_over_the_top_at_300_°C_per_s": "1.6e+12", "log10_rate_constant_per_s": {"rev-vdW-DF2": [-3.8, -1.0, 1.0], "r²SCAN+rVV10": [-7.0, -3.6, -1.2], "optB88-vdW": [-3.9, -1.1, 0.9], "RPBE": [-5.6, -2.5, -0.3], "range": [3.2, 2.6, 2.2], "range_without_RPBE": [3.2, 2.6, 2.2]}}, "from_the_gas": {"about": "Of an ideal gas that is trapped at every collision, and then either leaves or takes this step, on 15 sites a nm².", "collisions_per_site_and_s_at_10_Pa": [6900.0, 6300.0, 5800.0], "log10_chance_per_collision": {"rev-vdW-DF2": [-6.6, -6.1, -5.7], "r²SCAN+rVV10": [-7.5, -6.8, -6.3], "optB88-vdW": [-5.9, -5.5, -5.1], "RPBE": [-16.2, -14.0, -12.4], "range": [10.3, 8.5, 7.3], "range_without_RPBE": [1.6, 1.3, 1.2]}}}, "in_rev-vdW-DF2": {"apart": {"SiHCl3*": "no bond to the slab", "Cl*": "Cl to 1 Si", "SiHCl2*": "Si to 1 Si"}, "along_the_path": {"before": {"eV_against_the_top_on_the_structures_mesh": -0.58, "parting_Si2–Cl5_Å": 2.05, "bonded": "no bond to the slab"}, "top": {"eV_against_the_top_on_the_structures_mesh": 0.0, "parting_Si2–Cl5_Å": 2.25, "bonded": "Si to 1 Si"}, "after": {"eV_against_the_top_on_the_structures_mesh": -0.87, "parting_Si2–Cl5_Å": 3.62, "bonded": "Si to 1 Si; Cl to 1 Si"}}, "at_the_top": {"bonds_to_the_slab_Å": {"Si2–Si(l)": [2.48]}, "own_bonds_Å": {"Cl1–Si2": 2.07, "Si2–H3": 1.52, "Si2–Cl4": 2.14, "Si2–Cl5": 2.25}, "bader_charge_e": -0.36, "bader_charges_e": {"Cl1": -0.73, "Si2": 2.37, "H3": -0.61, "Cl4": -0.72, "Cl5": -0.67}, "work_function_eV": {"the_layer_alone": 4.97, "with_it": 5.71}, "wavenumbers_cm-1": "26i 30 38 51 74 112 170 183 236 288 408 522 734 878 1870", "structure_Å": "Cl1 0.00 0.00 5.05; Si2 -0.33 -1.29 3.46; H3 1.05 -1.26 2.83; Cl4 -0.08 -3.35 3.98; Cl5 -2.57 -1.46 3.72; Si(l) -0.89 0.01 1.42"}}, "notes": ["SiHCl3* is bound differently on the clean face (H to 1 Mo), so the two faces' values are of unlike states.", "SiHCl3* is taken as it lands from the gas, with no full bond from its Si to the slab. A form with one may be much lower, and may be the one in which it lands on another face.", "On the clean face, the reactants are still whole on both sides of the saddle, so it only changes how they're bound.", "The two faces' tops are bound in unlike ways, so their difference includes a change of path.", "In RPBE the reactant lies above the free molecule at this structure, so barriers and rates from that state mean little there."], "run_times": ["a search for a fragment's layers with the learned potential PET-MAD (104 atoms): 2,033 s on 16 vCPUs (AMD EPYC).", "anneals by molecular dynamics, and relaxations with a learned potential, and not DFT (84 atoms): 94 s on one shared H100.", "relaxations with a learned potential, and not DFT (84 atoms): 1 s on one shared H100.", "rev-vdW-DF2 relaxation of a slab in our DFT code, 4 runs (84 atoms): 54 to 101 s each on 16 vCPUs (AMD EPYC).", "rev-vdW-DF2 single point on a slab in our DFT code, with a search for lower electronic states, 4 runs (84 to 89 atoms): 22 to 943 s each on 16 vCPUs (AMD EPYC, Intel Xeon).", "a search for a fragment's poses with the learned potential PET-MAD (89 atoms): 559 s on 16 vCPUs (Intel Xeon).", "a search for a step's saddles with the learned potential PET-MAD (89 atoms): 1,203 s on 16 vCPUs (AMD EPYC).", "rev-vdW-DF2 search for a saddle and its ends in our DFT code, with the learned potential PET-MAD choosing the steps (89 atoms): 1,376 s on 16 vCPUs (Intel Xeon).", "r²SCAN+rVV10 single point on a slab in our DFT code, with a search for lower electronic states, 2 runs (84 to 89 atoms): 233 to 238 s each on 16 vCPUs (Intel Xeon).", "optB88-vdW single point on a slab in our DFT code, with a search for lower electronic states, 2 runs (84 to 89 atoms): 70 to 251 s each on 16 vCPUs (Intel Xeon).", "RPBE single point on a slab in our DFT code, with a search for lower electronic states, 2 runs (84 to 89 atoms): 61 to 83 s each on 16 vCPUs (Intel Xeon).", "rev-vdW-DF2 force constants of an adsorbate by finite differences in our DFT code (89 atoms): 837 s on 16 vCPUs (Intel Xeon)."]}